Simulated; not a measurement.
{"formula": "AlAs", "space_group": "F-43m", "property": "second-order optical susceptibility", "method": {"name": "r²SCAN perturbation theory to third order, for the electrons at low frequency with the ions held", "program": "The DFT code, with our own scripts for the figures over directions", "known_error": "In our tests on 17 crystals with gaps over 1.5 eV in r²SCAN, a main entry was typically 15% from the one measured with infrared light and at worst 3 times it, in NaNO₂, and small entries were far rougher."}, "notes": ["The response has local fields but no excitons, and keeps r²SCAN's own gap, which is about 1.8 eV on its k-mesh, though a mesh can miss the band edges.", "d is half of χ⁽²⁾, in Voigt's notation with x, y and z along a, b and c. Symmetry, and Kleinman's at low frequency, gives the entries that aren't listed, and all change sign in the inverted crystal.", "A powder's d is Kurtz and Perry's root mean square over orientations, which ignores phase matching. The largest d is a size, without its sign.", "A direction in square brackets is a lattice vector's.", "The remaining notes are on the crystal's structure and ground state.", "The gap in r²SCAN is typically 20 to 30% too narrow, by our tests."], "structure": {"cell": {"a": 5.678}, "sites": [["Al", "4a", 0, 0, 0], ["As", "4c", 0.25, 0.25, 0.25]], "relaxed_in": "r²SCAN", "starting_structure": "a measured one from the Crystallography Open Database"}, "values": {"powder_d_pm_per_V": 22.2, "largest_d_with_pump_and_harmonic_polarised_alike_pm_per_V": 30.4, "light_polarised_for_that_d": "along [111]", "d_pm_per_V": {"d14": 26.3}, "refractive_index": 2.865, "miller_ratio_pm_per_V": 0.059}, "measured": ["Measured: refractive index 3.18 (near the band-gap wavelength).", "Measured: refractive index 3.18 (at the band-gap energy).", "Measured: refractive index 3.2 (sphalerite, at 540 nm)."], "ground_state": {"method": "r²SCAN", "program": "dft", "energy_above_hull_meV_per_atom": 0, "magnetic_order": "none"}, "notes_on_the_results": {"notes": ["Miller's ratio is the powder's d over the cube of the mean linear susceptibility. The run bounds its own numerical error at 0.05 pm/V in an entry of d."]}, "run_times": {"this_property": ["r²SCAN DFPT Raman tensors and χ⁽²⁾ with their ground state (2 atoms, 6×6×6 k-mesh, 8×8×8 k-mesh for the field's response in a reduced basis): 51 s on 16 vCPUs (AMD EPYC)."]}}